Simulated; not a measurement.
{"formula": "C7H11N3O3", "space_group": "P-1", "property": "electric field gradients and quadrupole couplings", "method": {"name": "r²SCAN+rVV10", "program": "dft", "known_error": "In our tests on 74 crystals, 83 quadrupole couplings of various elements lay typically 10% from the measured ones, and within 25% four times in five, though small ones can be far off."}, "notes": ["The gradients are for atoms at rest. Vzz is the tensor's principal value of largest size. A coupling is the size of eQVzz/h, for the isotope's tabulated quadrupole moment Q (Stone, IAEA, INDC(NDS)-0833, 2021). A site's number counts its element's sites in the structure's order.", "Our tests had no ²H, and no ¹⁴N in a molecule. Where water or a CH₃, NH₃ or NH₄ group turns, a measured coupling is an average, and can be far smaller.", "The remaining notes are on the crystal's structure and ground state.", "In a crystal of molecules, the gap in r²SCAN+rVV10 was typically 35 to 45% narrower than by G₀W₀ in our tests."], "caution": "Some of these results are doubtful; see the notes after them.", "values": {"sites": {"C1": {"Vzz_1e21_V_per_m2": -2.52, "asymmetry": 0.07}, "C2": {"Vzz_1e21_V_per_m2": -2.95, "asymmetry": 0.08}, "C3": {"Vzz_1e21_V_per_m2": -2.91, "asymmetry": 0.78}, "C4": {"Vzz_1e21_V_per_m2": -2.01, "asymmetry": 0.12}, "C5": {"Vzz_1e21_V_per_m2": 1.97, "asymmetry": 0.87}, "C6": {"Vzz_1e21_V_per_m2": 1.68, "asymmetry": 0.99}, "C7": {"Vzz_1e21_V_per_m2": 0.82, "asymmetry": 0.35}, "H1": {"Vzz_1e21_V_per_m2": 2.88, "asymmetry": 0.1, "isotope": "2H", "quadrupole_coupling_size_MHz": 0.199, "highest_NQR_line_MHz": 0.154}, "H2": {"Vzz_1e21_V_per_m2": 2.76, "asymmetry": 0.1, "isotope": "2H", "quadrupole_coupling_size_MHz": 0.191, "highest_NQR_line_MHz": 0.148}, "H3": {"Vzz_1e21_V_per_m2": 3.25, "asymmetry": 0.12, "isotope": "2H", "quadrupole_coupling_size_MHz": 0.225, "highest_NQR_line_MHz": 0.175}, "H4": {"Vzz_1e21_V_per_m2": 2.4, "asymmetry": 0.15, "isotope": "2H", "quadrupole_coupling_size_MHz": 0.166, "highest_NQR_line_MHz": 0.131}, "H5": {"Vzz_1e21_V_per_m2": 3.12, "asymmetry": 0.12, "isotope": "2H", "quadrupole_coupling_size_MHz": 0.215, "highest_NQR_line_MHz": 0.168}, "H6": {"Vzz_1e21_V_per_m2": 2.65, "asymmetry": 0.08, "isotope": "2H", "quadrupole_coupling_size_MHz": 0.183, "highest_NQR_line_MHz": 0.141}, "H7": {"Vzz_1e21_V_per_m2": 2.8, "asymmetry": 0.03, "isotope": "2H", "quadrupole_coupling_size_MHz": 0.193, "highest_NQR_line_MHz": 0.147}, "H8": {"Vzz_1e21_V_per_m2": 3.52, "asymmetry": 0.13, "isotope": "2H", "quadrupole_coupling_size_MHz": 0.243, "highest_NQR_line_MHz": 0.19}, "H9": {"Vzz_1e21_V_per_m2": 2.75, "asymmetry": 0.03, "isotope": "2H", "quadrupole_coupling_size_MHz": 0.19, "highest_NQR_line_MHz": 0.144}, "H10": {"Vzz_1e21_V_per_m2": 3.21, "asymmetry": 0.13, "isotope": "2H", "quadrupole_coupling_size_MHz": 0.222, "highest_NQR_line_MHz": 0.174}, "H11": {"Vzz_1e21_V_per_m2": 2.82, "asymmetry": 0.02, "isotope": "2H", "quadrupole_coupling_size_MHz": 0.195, "highest_NQR_line_MHz": 0.147}, "O1": {"Vzz_1e21_V_per_m2": -12.9, "asymmetry": 0.8, "isotope": "17O", "quadrupole_coupling_size_MHz": 7.96, "highest_NQR_line_MHz": 2.18}, "O2": {"Vzz_1e21_V_per_m2": 12.7, "asymmetry": 0.84, "isotope": "17O", "quadrupole_coupling_size_MHz": 7.86, "highest_NQR_line_MHz": 2.14}, "O3": {"Vzz_1e21_V_per_m2": -13.2, "asymmetry": 0.78, "isotope": "17O", "quadrupole_coupling_size_MHz": 8.19, "highest_NQR_line_MHz": 2.25}, "N1": {"Vzz_1e21_V_per_m2": 3.75, "asymmetry": 0.9, "Vzz_axis": "at 87° to the line to its nearest atom, an H", "isotope": "14N", "quadrupole_coupling_size_MHz": 1.85, "highest_NQR_line_MHz": 1.8}, "N2": {"Vzz_1e21_V_per_m2": -4.52, "asymmetry": 0.24, "Vzz_axis": "at 89° to its shortest bond (to C)", "isotope": "14N", "quadrupole_coupling_size_MHz": 2.24, "highest_NQR_line_MHz": 1.81}, "N3": {"Vzz_1e21_V_per_m2": -6.97, "asymmetry": 0.16, "Vzz_axis": "at 51° to its shortest bond (to C)", "isotope": "14N", "quadrupole_coupling_size_MHz": 3.45, "highest_NQR_line_MHz": 2.72}}}, "structure": {"cell": {"a": 6.432, "b": 7.66, "c": 9.589, "alpha": 105.45, "beta": 105.65, "gamma": 104.64}, "sites": [["C", "2i", 0.0636, 0.1972, 0.2388], ["C", "2i", 0.1009, 0.1829, 0.3801], ["C", "2i", 0.2224, 0.5399, 0.346], ["C", "2i", 0.2515, 0.3814, 0.6631], ["C", "2i", 0.264, 0.5322, 0.4919], ["C", "2i", 0.3491, 0.5876, 0.736], ["C", "2i", 0.4332, 0.6954, 0.9051], ["H", "2i", 0.012, 0.9285, 0.8667], ["H", "2i", 0.0549, 0.0467, 0.3976], ["H", "2i", 0.0678, 0.265, 0.8435], ["H", "2i", 0.0818, 0.3715, 0.1095], ["H", "2i", 0.1821, 0.8063, 0.1501], ["H", "2i", 0.2683, 0.676, 0.3277], ["H", "2i", 0.3522, 0.6087, 0.9625], ["H", "2i", 0.4159, 0.1271, 0.7262], ["H", "2i", 0.3803, 0.2661, 0.0412], ["H", "2i", 0.473, 0.9353, 0.6862], ["H", "2i", 0.3969, 0.8297, 0.9285], ["O", "2i", 0.0185, 0.7312, 0.086], ["O", "2i", 0.2125, 0.2479, 0.7177], ["O", "2i", 0.4583, 0.9227, 0.2745], ["N", "2i", 0.1221, 0.3742, 0.2227], ["N", "2i", 0.1996, 0.3508, 0.5079], ["N", "2i", 0.3548, 0.6739, 0.6314]], "relaxed_in": "r²SCAN+rVV10", "starting_structure": "a measured one from the Crystallography Open Database"}, "ground_state": {"method": "r²SCAN+rVV10", "program": "dft", "energy_above_hull_meV_per_atom": 167, "magnetic_order": "none"}, "notes_on_the_results": {"notes": ["By Löwdin's projections, N1's p orbital along the axis of Vzz holds 1.17 electrons, and the two across it 1.40 each on average; N2's p orbital along the axis of Vzz holds 1.46 electrons, and the two across it 1.21 each on average; N3's p orbital along the axis of Vzz holds 1.54 electrons, and the two across it 1.19 each on average. These counts move charge from anions to cations, so they compare only between sites with like neighbours, and to about 0.03 electron. In our tests such counts followed large changes of a gradient, but not always those of about 10%.", "Where the asymmetry is near 1, Vzz's sign and axis say little."]}, "run_times": {"this_property": ["r²SCAN+rVV10 single point with electric field gradients (48 atoms, 120 k-points): 17 s on 16 vCPUs (AMD EPYC).", "r²SCAN+rVV10 single point (48 atoms, 120 k-points): 27 s on 16 vCPUs (AMD EPYC).", "Together these used 12 vCPU-minutes."]}}